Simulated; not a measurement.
{"formula": "Co5Pt6Cu", "space_group": "Cmmm", "property": "Bader charges", "method": {"name": "r²SCAN, with Bader's analysis of the density", "program": "our DFT code", "known_error": "In our tests on over 100 crystals, our DFT code's and VASP's mean charges of an element differed by 0.01 e in the median, and by about 0.3 e at most, in perchlorates, where our DFT code's match a calculation with all the electrons."}, "notes": ["A Bader charge is not an oxidation state: in a salt it's usually smaller, and in an alloy it also counts how the atoms share the space.", "Our own script averages the atoms' charges, and gives any maximum of the density on a bond between two like atoms of a non-metal or metalloid to those atoms.", "Electrons between the atoms, as in an electride, count as an atom's unless the density has a maximum there.", "The values leave out spin–orbit coupling.", "The remaining notes are on the crystal's structure and ground state.", "r²SCAN puts the magnetic metals Cr, Fe and Co too low in energy beside many of their compounds, so one that has been made can seem unstable, most of all where that element is among its competing phases.", "r²SCAN can give a metal moments that are too large, or that the real one lacks, and can choose the wrong order."], "structure": {"cell": {"a": 3.754, "b": 11.642, "c": 7.382}, "sites": [["Co", "2a", 0, 0, 0], ["Co", "4i", 0, 0.333, 0], ["Co", "4j", 0, 0.3262, 0.5], ["Pt", "4l", 0, 0.5, 0.2528], ["Pt", "8n", 0, 0.1664, 0.2477], ["Cu", "2d", 0, 0, 0.5]], "relaxed_in": "r²SCAN", "starting_structure": "a calculated one from the Alexandria database"}, "values": {"mean_charges_e": {"Co": 0.6, "Pt": -0.55, "Cu": 0.35}, "mean_basin_volumes_Å3": {"Co": 10.0, "Pt": 16.8, "Cu": 10.2}}, "ground_state": {"method": "r²SCAN", "program": "our DFT code", "energy_above_hull_meV_per_atom": 14, "magnetic_order": "ferromagnetic"}, "run_times": {"this_property": ["Our DFT code, r²SCAN single point with Bader charges (12 atoms, 756 k-points, spin-polarised): 1.9 min on 16 vCPUs (AMD EPYC)."]}}